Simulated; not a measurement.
{"formula": "Y8C3NSe3", "space_group": "R-3m", "property": "plasma frequency and Fermi velocity", "method": {"name": "r²SCAN", "program": "The DFT code and BoltzTraP2 26.3.1", "known_error": "In our tests on 28 metals, its plasma frequencies missed the measured ones by 13% in the median and were mostly too high, most of all in the magnets Fe and FeSn, at 1.7 and 2.6 times the measured."}, "notes": ["BoltzTraP2 interpolated the bands from 85 irreducible k-points. The sums over the Fermi surface are at 300 K, without spin–orbit coupling. The plasma frequency is Drude's, unscreened. All electrons are taken to have one mean free path λ, which isn't calculated. Correlations that make electrons heavier are left out."], "structure": {"cell": {"a": 7.431, "c": 19.479}, "sites": [["Y", "6c", 0, 0, 0.2347], ["Y", "18h", 0.165, 0.835, 0.0986], ["C", "9d", 0.5, 0, 0.5], ["N", "3b", 0, 0, 0.5], ["Se", "9e", 0.5, 0, 0]], "relaxed_in": "r²SCAN", "starting_structure": "a calculated one from the Alexandria database"}, "values": {"plasma_frequency_eV": 2.43, "rms_fermi_velocity_1e5_m_per_s": 4.55, "resistivity_times_mean_free_path_1e-16_ohm_m2": 39.7, "lowest_plasma_frequency_eV": 2.01, "highest_plasma_frequency_eV": 2.62, "resistivity_times_mean_free_path_along_best_axis_1e-16_ohm_m2": 35.0, "resistivity_times_mean_free_path_along_worst_axis_1e-16_ohm_m2": 54.5}, "ground_state": {"method": "r²SCAN", "program": "dft", "energy_above_hull_meV_per_atom": 31, "magnetic_order": "none"}, "notes_on_the_results": {"notes": ["The plasma frequency is 2.62 eV in the ab plane and 2.01 along c, with a root mean square of 2.43. On their own k-mesh, these sums have 0.23 states per eV and atom at the Fermi level.", "The resistivity times λ is 35.0 × 10⁻¹⁶ Ω m² in the ab plane and 54.5 along c, with a harmonic mean of 39.7."]}, "run_times": {"this_property": ["r²SCAN single point with band energies, 3 runs (15 atoms, 162 k-points): from 13 s (bands at 40 k-points) to 34 s (bands at 320 k-points) on 16 vCPUs (AMD EPYC), summing to 62 s.", "BoltzTraP2, band interpolation and Boltzmann transport, 2 runs (15 atoms, 4 bands): 2 s (85 irreducible k-points) and 3 s (40 irreducible k-points) on 4 vCPUs (AMD EPYC).", "Together these used 17 vCPU-minutes."]}}